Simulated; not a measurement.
{"formula": "Rh9Ir2Pt", "space_group": "P4/mmm", "property": "Mössbauer parameters", "of": {"nucleus": "193Ir"}, "method": {"name": "r²SCAN", "program": "dft", "known_error": "These runs use's own PAW data, which differ from the ground state's."}, "notes": ["Spin–orbit coupling is left out, which can move the gradients at and beside Ir and Pt. In our tests it moved some heavy elements' by next to nothing, and Bi's in Bi₂Se₃ by over half."], "caution": "Some of these results are doubtful; see the notes after them.", "values": {"sites": {"Ir": {"isomer_shift_mm_per_s": 0.72, "quadrupole_splitting_mm_per_s": -0.19}}}, "structure": {"cell": {"a": 3.817, "c": 11.463}, "sites": [["Rh", "1a", 0, 0, 0], ["Rh", "2e", 0, 0.5, 0.5], ["Rh", "2g", 0, 0, 0.3352], ["Rh", "4i", 0, 0.5, 0.1701], ["Ir", "2h", 0.5, 0.5, 0.3318], ["Pt", "1c", 0.5, 0.5, 0]], "relaxed_in": "r²SCAN", "starting_structure": "a calculated one from the Alexandria database"}, "ground_state": {"method": "r²SCAN", "program": "dft", "energy_above_hull_meV_per_atom": 4, "magnetic_order": "none"}, "notes_on_the_results": {"notes": ["The parameters are for atoms at rest. Velocities are for the γ ray of 73 keV. The splitting has the sign of eQVzz, for the ground level's tabulated quadrupole moment Q of +751 mb (Stone, IAEA, INDC(NDS)-0833, 2021).", "At Ir, a coarser mesh of k-points changes the quadrupole splitting by 0.07 mm/s.", "So its gradient, in 10²¹ V/m², isn't given as a value: Vzz = −1.26 along c and η = 0.", "By Löwdin's projections in the DFT code, Ir's d orbitals hold 7.81 electrons, and dxy + dx²−y² − (dxz + dyz)/2 − dz² is 0.00, with z along the axis of Vzz. These counts move charge from anions to cations, so they compare only between sites with like neighbours, and to about 0.03 electron. A positive imbalance makes Vzz more positive, but uneven p orbitals, which aren't counted, often outweigh it.", "The isomer shift is against Ir metal, from the density at the nucleus by a straight line that is fitted to the measured shifts of 7 sites. So few sites make the known error itself unsure, and five of them are complex ions, which we calculated in salts of our own choice."]}, "run_times": {"this_property": ["r²SCAN single point with electric field gradients (12 atoms, 1,152 k-points): 1.9 min on 4 vCPUs (Intel Xeon).", "r²SCAN single point with electric field gradients on a coarser k-mesh as a check (12 atoms, 486 k-points): 21 s on 4 vCPUs (Intel Xeon).", "r²SCAN single point (12 atoms, 486 k-points): 34 s on 4 vCPUs (Intel Xeon).", "Together these used 11 vCPU-minutes."]}}